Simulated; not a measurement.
{"formula": "Y2Pd2Bi", "space_group": "P4/mbm", "property": "optical response and colour of a metal", "method": {"name": "r²SCAN", "program": "dft", "known_error": "In our tests on 21 metals, its reflectance near 633 nm missed the measured one by 4 percentage points in the median, but by 19 to 28 in copper, TiN and AuAl₂, and in an earlier test by 38 in VN."}, "notes": ["The spectrum is that of independent particles, without local fields or spin–orbit coupling. The free electrons' damping isn't calculated, but taken as 0.1 eV. The transitions between bands are smeared by 0.1 eV, and their lifetimes, which would smooth peaks and dips, are left out.", "A reflectance is a flat surface's at normal incidence, and the colour is that of its mirror reflection in daylight. They and ε are means over polarisations. The film is free-standing and has that mean ε, and the sunlight is AM1.5G. The sphere is far smaller than the wavelength, and a value for a range is a mean over photon energy.", "The lowest plasmon is taken as the first energy at which ε₁ rises through zero with an ε₂ under 2, or under 5 if that zero is sharp. The strongest peak of energy loss can lie far higher. Over 8 eV ε₁ often grazes zero, so the plasmon can be many eV wide, and another zero could have counted. Its energy hasn't been tested against measurement."], "structure": {"cell": {"a": 7.838, "c": 3.697}, "sites": [["Y", "4g", 0.1713, 0.6713, 0], ["Pd", "4h", 0.376, 0.876, 0.5], ["Bi", "2b", 0, 0, 0.5]], "relaxed_in": "r²SCAN", "starting_structure": "a calculated one from the Alexandria database"}, "values": {"unscreened_plasma_energy_of_free_electrons_eV": 4.44, "least_unscreened_plasma_energy_over_polarisations_eV": 3.33, "polarisation_of_plasmon_and_onset": "along c", "lowest_plasmon_eV": 12.02, "interband_onset_eV": null, "reflectance_percent": {"450 nm": 52, "550 nm": 51, "633 nm": 52, "650 nm": 52}, "permittivity_at_633_nm": {"ε1": 0.76, "ε2": 19}, "interband_ε2": {"0.5 eV": 35, "0.75 eV": 22, "1 eV": 25, "1.25 eV": 29, "1.5 eV": 24, "2 eV": 18, "3 eV": 14, "5 eV": 8.0}, "colour_CIELAB": {"L*": 77, "a*": 0, "b*": -1, "C*": 1}, "sunlight_absorbed_by_an_opaque_piece_percent": 42, "daylight_through_a_10_nm_film_percent": 25, "width_of_hyperbolic_range_eV": 0.0, "absorption_of_a_small_sphere_in_water_um2_per_um3": {"400 to 700 nm": 16, "700 to 1350 nm": 5.2}, "mean_interband_ε2_from_800_to_2500_nm": 26}, "ground_state": {"method": "r²SCAN", "program": "dft", "energy_above_hull_meV_per_atom": 82, "magnetic_order": "none"}, "notes_on_the_results": {"notes": ["The free electrons' plasma energy is 4.44 eV (3.3 across c and 6.1 along c). The plasmon is given for light polarised along c, where the crystal conducts best. That polarisation's ε₁ first rises through zero at 4.78 eV, but with an ε₂ of 6.2 that is too damped to count as a plasmon. The lowest zero that is sharp, or has little loss, is the plasmon at 12.02 eV.", "Up to 8 eV, the mean ε₂ of the transitions between bands has a local peak of 30 at 1.3 eV. For light polarised along c, the ε₂ of the transitions between bands is already over 1 at 0.3 eV, the lowest energy that is looked at, so no onset is given. A clear window, in which it stays under 1 just above the plasmon, is looked for only where the plasmon lies under 5 eV.", "At 633 nm, by axis, ε is 1.9 + 22i across c and −1.5 + 12i along c. Depending on the polarisation, it reflects 54% across c and 48% along c, a contrast of 5 points by the unrounded values.", "The absorption of a small sphere of it in water has no strong, clear peak between 0.5 and 5 eV, but rises to 63 μm² per μm³ by 5 eV. The sphere's plasmon needs ε₁ near −3.5 and a small ε₂.", "From 1.64 eV to 2.61 eV, ε₁ is negative for one polarisation and positive for another, and that is the widest of several such stretches. But to count as hyperbolic it has to be larger in size than ε₂ in both, and no such range is 0.05 eV wide. Within that stretch it comes nearest at 1.84 eV, where ε is 2.6 + 22i across c and −3.1 + 11i along c."]}, "run_times": {"this_property": ["r²SCAN single point with independent-particle optics (10 atoms, 252 k-points, 63-point k-mesh for the optics, 180 bands, k·p interpolation between the k-points): 89 s on 4 vCPUs (AMD EPYC)."]}}